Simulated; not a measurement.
{"formula": "Sr2Pd4Sn3", "space_group": "Cmce", "property": "optical response and colour of a metal", "method": {"name": "r²SCAN", "program": "dft", "known_error": "In our tests on 21 metals, its reflectance near 633 nm missed the measured one by 4 percentage points in the median, but by 19 to 28 in copper, TiN and AuAl₂, and in an earlier test by 38 in VN."}, "notes": ["The spectrum is that of independent particles, without local fields or spin–orbit coupling. The free electrons' damping isn't calculated, but taken as 0.1 eV. The transitions between bands are smeared by 0.1 eV, and their lifetimes, which would smooth peaks and dips, are left out.", "A reflectance is a flat surface's at normal incidence, and the colour is that of its mirror reflection in daylight. They and ε are means over polarisations. The film is free-standing and has that mean ε, and the sunlight is AM1.5G. The sphere is far smaller than the wavelength, and a value for a range is a mean over photon energy.", "The lowest plasmon is taken as the first energy at which ε₁ rises through zero with an ε₂ under 2, or under 5 if that zero is sharp. The strongest peak of energy loss can lie far higher. Over 8 eV ε₁ often grazes zero, so the plasmon can be many eV wide, and another zero could have counted. Its energy hasn't been tested against measurement."], "structure": {"cell": {"a": 6.304, "b": 16.612, "c": 7.542}, "sites": [["Sr", "8f", 0, 0.1011, 0.4146], ["Pd", "8e", 0.25, 0.4277, 0.25], ["Pd", "8f", 0, 0.1711, 0.0118], ["Sn", "4a", 0, 0, 0], ["Sn", "8e", 0.25, 0.2628, 0.25]], "relaxed_in": "r²SCAN", "starting_structure": "a calculated one from the Alexandria database"}, "values": {"unscreened_plasma_energy_of_free_electrons_eV": 3.72, "least_unscreened_plasma_energy_over_polarisations_eV": 3.64, "polarisation_of_plasmon_and_onset": "none, as they are those of the mean ε", "lowest_plasmon_eV": 12.07, "interband_onset_eV": null, "reflectance_percent": {"450 nm": 43, "550 nm": 55, "633 nm": 63, "650 nm": 64}, "permittivity_at_633_nm": {"ε1": -8.2, "ε2": 11}, "interband_ε2": {"0.5 eV": 83, "0.75 eV": 53, "1 eV": 35, "1.25 eV": 24, "1.5 eV": 20, "2 eV": 10, "3 eV": 7.5, "5 eV": 6.3}, "plasmonic_quality_−ε1/ε2_at_633_nm": 0.77, "colour_CIELAB": {"L*": 79, "a*": 3, "b*": 13, "C*": 13}, "sunlight_absorbed_by_an_opaque_piece_percent": 37, "daylight_through_a_10_nm_film_percent": 42, "width_of_hyperbolic_range_eV": 0.0, "absorption_of_a_small_sphere_in_water_um2_per_um3": {"400 to 700 nm": 29, "700 to 1350 nm": 5.3}, "mean_interband_ε2_from_800_to_2500_nm": 39}, "ground_state": {"method": "r²SCAN", "program": "dft", "energy_above_hull_meV_per_atom": 31, "magnetic_order": "none"}, "notes_on_the_results": {"notes": ["The free electrons' plasma energy is 3.72 eV (3.6 along a, 3.7 along b and 3.8 along c). The mean ε₁ first rises through zero at 3.44 eV, but with an ε₂ of 6.4 that is too damped to count as a plasmon. The lowest zero that is sharp, or has little loss, is the plasmon at 12.07 eV.", "The mean ε₂ of the transitions between bands is already over 1 at 0.3 eV, the lowest energy that is looked at, so no onset is given. A clear window, in which it stays under 1 just above the plasmon, is looked for only where the plasmon lies under 5 eV.", "At 633 nm, depending on the polarisation, it reflects 66% along a, 60% along b and 64% along c, a contrast of 6 points.", "The absorption of a small sphere of it in water has no strong, clear peak between 0.5 and 5 eV, but rises to 66 μm² per μm³ by 5 eV. The sphere's plasmon needs ε₁ near −3.5 and a small ε₂.", "From 3.30 eV to 5.12 eV, ε₁ is negative for one polarisation and positive for another. But to count as hyperbolic it has to be larger in size than ε₂ in both, and no such range is 0.05 eV wide. Within that stretch it comes nearest at 3.43 eV, where ε is −1.1 + 6.3i along a, 0.93 + 5.4i along b and 0.04 + 7.5i along c."]}, "run_times": {"this_property": ["r²SCAN single point with independent-particle optics (18 atoms, 160 k-points, 172 empty bands, k·p interpolation between the k-points): 98 min on 16 vCPUs (AMD EPYC)."]}}